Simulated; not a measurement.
{"formula": "Mg2IrPt", "space_group": "P4/mmm", "property": "electric field gradients and quadrupole couplings", "method": {"name": "r²SCAN", "program": "dft", "known_error": "These runs use's own PAW data, which differ from the ground state's."}, "notes": ["The gradients are for atoms at rest. Vzz is the tensor's principal value of largest size. A coupling is the size of eQVzz/h, for the isotope's tabulated quadrupole moment Q (Stone, IAEA, INDC(NDS)-0833, 2021).", "Spin–orbit coupling is left out, which can move the gradients at and beside Ir and Pt. In our tests it moved some heavy elements' by next to nothing, and Bi's in Bi₂Se₃ by over half.", "We haven't compared a gradient at Pt with measurement, so the known error doesn't cover it."], "caution": "Some of these results are doubtful; see the notes after them.", "values": {"sites": {"Mg": {"Vzz_1e21_V_per_m2": 0.14, "asymmetry": 0.0, "isotope": "25Mg", "quadrupole_coupling_size_MHz": 0.656, "highest_NQR_line_MHz": 0.197}, "Ir": {"Vzz_1e21_V_per_m2": 4.99, "asymmetry": 0.0, "Vzz_axis": "along c", "isotope": "191Ir", "quadrupole_coupling_size_MHz": 98.5, "highest_NQR_line_MHz": 49.3}, "Pt": {"Vzz_1e21_V_per_m2": -9.82, "asymmetry": 0.0}}}, "structure": {"cell": {"a": 3.122, "c": 6.165}, "sites": [["Mg", "2g", 0, 0, 0.2437], ["Ir", "1c", 0.5, 0.5, 0], ["Pt", "1d", 0.5, 0.5, 0.5]], "relaxed_in": "r²SCAN", "starting_structure": "a calculated one from the Alexandria database"}, "ground_state": {"method": "r²SCAN", "program": "dft", "energy_above_hull_meV_per_atom": 38, "magnetic_order": "none"}, "notes_on_the_results": {"notes": ["By Löwdin's projections in the DFT code, Ir's d orbitals hold 8.62 electrons, and dxy + dx²−y² − (dxz + dyz)/2 − dz² is −0.01, with z along the axis of Vzz. These counts move charge from anions to cations, so they compare only between sites with like neighbours, and to about 0.03 electron. A positive imbalance makes Vzz more positive, but uneven p orbitals, which aren't counted, often outweigh it.", "The gradient at Pt is what is left of large parts that cancel.", "The gradient at Ir is less sure than the known error says.", "At Mg and Pt, a coarser mesh of k-points may change the gradient by up to a quarter, or by 0.04 × 10²¹ V/m² where it is small.", "The remaining notes are on the crystal's structure and ground state.", "Another structure of this formula, one from the Materials Project in space group Fm-3m, lies 5 meV per atom below the crystal.", "Spin–orbit coupling takes the ground state's density of states at the Fermi level from 0.34 to 0.42 per eV per atom."]}, "run_times": {"this_property": ["r²SCAN single point with electric field gradients (4 atoms, 16,250 k-points): 2.4 min on 4 vCPUs (Intel Xeon).", "r²SCAN single point with electric field gradients on a coarser k-mesh as a check (4 atoms, 6,498 k-points): 64 s on 4 vCPUs (Intel Xeon).", "r²SCAN single point (4 atoms, 3,388 k-points): 23 s on 4 vCPUs (Intel Xeon).", "Together these used 15 vCPU-minutes."]}}